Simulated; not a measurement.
{"reaction": "WO2I2 → WO2I + I", "what": "Loss of I from diiododioxotungsten as a radical, in the gas", "about": "Each species is calculated as one uncharged molecule in vacuum, in its lowest form found, whatever its form in a real solid, liquid or vapour. Molecules are chosen to fill series, and some have never been made.", "series": ["Loss of I from MO2I2 as a radical, in the gas", "Loss of X from WO2X2 as a radical, in the gas"], "method": {"program": "The DFT code, in Gaussian basis sets, with all electrons and scalar relativity (X2C).", "structures": "Shapes, conformers and spins were searched with the learned potential OrbMol-v2. The lowest few of each spin were then relaxed in PBE0-D3(BJ), which also gave the harmonic vibrations. That used x2c-TZVPPall on C and H, and the energies' basis on other atoms.", "energies": "Single points on those structures, each with a search for lower electronic states, in x2c-TZVPPall (quadruple zeta from K on) with added diffuse functions, and with no counterpoise correction. Open shells are unrestricted, and so is a singlet where that lowers it. Each species has the spin that is lowest in ωB97M-V, which is the main method. ωB97M(2) is a double hybrid. Its second-order term can fail badly for a partly filled d shell, above all in the first row.", "CCSD(T)": "On restricted Hartree–Fock orbitals, in x2c-TZVPPall, plus MP2's change on going to x2c-QZVPPall with added diffuse functions. Hf to Hg instead have cc-pwCVTZ-PP and cc-pwCVQZ-PP, with core potentials. The valence is correlated, with any shells just under it, and the rest is frozen. It isn't extrapolated to a complete basis.", "thermal_terms": "An ideal gas at 1 bar, of rigid rotors with PBE0-D3(BJ)'s unscaled harmonic vibrations. The entropy of modes under about 100 cm⁻¹ is damped by Grimme's formula. Only one conformer counts, so entropies and free energies of floppy molecules are rough. All the methods share these terms, and the spin–orbit shift.", "charges_and_bond_orders": "Intrinsic charges and spin populations come from the DFT code's own form of intrinsic atomic orbitals, and bond orders are Wiberg–Mayer indices in similar orbitals.", "spin_orbit_coupling": "Its shift is that of self-consistent two-component PBE0, in a triple-zeta basis with spin–orbit core potentials on heavy atoms. A light degenerate radical has its first-order lowering instead, and a free F, Cl or Br atom has its hydride's shift plus that lowering (an atom's from the DFT code's built-in PBE atom)."}, "check_against_measurements": "On 30 measured transition metals' bond enthalpies (nearly all to F, Cl or methyl, and none of them to Zr or Hf), ωB97M-V is off by a mean of 18 kJ/mol (4.8%), and passes the marks that were set beforehand. Its changes between like molecules are 23% off, and 47 of the 49 clear ones have the right sign. The other methods' mean errors are PBE0-D3(BJ) 3.7%, r²SCAN-D4 6.2%, ωB97M(2) 5.3%, CCSD(T) 3.8% on 25. CCSD(T)'s leaves out 1 case with a free Cu atom or opposed spins, withheld by a rule made after this check showed that such values can be far off.", "check_of_the_search": "Of 139 random reactions that were searched again, with 2.5 times the effort and other random starts, 0 of 263 species and 2 of 32 saddles came out over 4 kJ/mol lower. The largest fall in a barrier was 41 kJ/mol (13%). The reaction enthalpies moved by a mean of 0.1 kJ/mol (0.04%). That leaves out 1 whose repeat hadn't ended.", "products_less_reactants": {"enthalpy_at_298_K_kJ_per_mol": {"ωB97M-V": 289.0, "PBE0-D3(BJ)": 311.1, "r²SCAN-D4": 315.9, "ωB97M(2)": 318.8, "CCSD(T)": 310.8}, "agreement": "The 5 values agree on its sign. They span 30 kJ/mol, or 10% of ωB97M-V's.", "its_parts_kJ_per_mol": {"ωB97M-V electronic energy": 322.5, "spin–orbit shift": -31.6, "PBE0-D3(BJ) zero-point energy": -3.8, "heating to 298 K": 1.8}, "PBE0-D3(BJ)_entropy_at_298_K_J_per_mol_K": 148, "ωB97M-V_Gibbs_energy_at_1_bar_kJ_per_mol": {"298 K": 245, "500 K": 215, "700 K": 185}, "D3(BJ)_dispersion's_part_of_PBE0's_value_kJ_per_mol": 10.1}, "the_broken_bond_in_PBE0-D3(BJ)": {"ligand": "I", "distances_Å": {"W–I": 2.601}, "bond_order": 0.97, "relaxed_force_constant_N_per_m": 209, "ligand's_intrinsic_charge_e": -0.21, "ligand's_Bader_charge_e": -0.35, "electronic_energy_to_part_the_unrelaxed_fragments_kJ_per_mol": 357, "their_relaxation_afterwards_kJ_per_mol": {"the rest": -14, "the ligand": 0}}, "ceilings_on_the_rate": {"method": "A rough ceiling, as no path was searched: the equilibrium constant, times the rate at which the two products would rejoin if every collision of hard spheres 5 Å across did so, and at most kT/h. A barrier to rejoining, a change of spin or the need to line up makes the real rate lower, perhaps by powers of ten. It's the forward rate alone, in the high-pressure limit, so a small molecule at a reactor's pressure can be far slower, and a surface far faster. The rates aren't checked against measurements, and an error of 10 kJ/mol changes one 8-fold at 300 °C. The methods share their entropies, whose error can be tenfold too, and isn't in the spread.", "200 °C": {"log10_of_the_rate_per_s": {"ωB97M-V": -14.5, "PBE0-D3(BJ)": -17.0, "r²SCAN-D4": -17.5, "ωB97M(2)": -17.8, "CCSD(T)": -16.9}, "spread_across_methods_in_powers_of_ten": 3.3, "in_ωB97M-V": {"set_by": "the products' parting", "ΔH_kJ_per_mol": 288, "log10_of_the_prefactor_of_exp(−ΔH/RT)_per_s": 17.3}}, "300 °C": {"log10_of_the_rate_per_s": {"ωB97M-V": -9.0, "PBE0-D3(BJ)": -11.0, "r²SCAN-D4": -11.5, "ωB97M(2)": -11.7, "CCSD(T)": -11.0}, "spread_across_methods_in_powers_of_ten": 2.7, "in_ωB97M-V": {"set_by": "the products' parting", "ΔH_kJ_per_mol": 288, "log10_of_the_prefactor_of_exp(−ΔH/RT)_per_s": 17.3}}, "400 °C": {"log10_of_the_rate_per_s": {"ωB97M-V": -5.1, "PBE0-D3(BJ)": -6.8, "r²SCAN-D4": -7.2, "ωB97M(2)": -7.4, "CCSD(T)": -6.8}, "spread_across_methods_in_powers_of_ten": 2.3, "in_ωB97M-V": {"set_by": "the products' parting", "ΔH_kJ_per_mol": 288, "log10_of_the_prefactor_of_exp(−ΔH/RT)_per_s": 17.2}}}, "species": [{"species": "WO2I2", "name": "diiododioxotungsten", "formula": "I2O2W", "spin": "singlet", "starts_relaxed": {"by the learned potential": 16, "by DFT, until clearly higher": 3}, "in_PBE0-D3(BJ)": {"bonds_to_the_centre": [{"ligand": "O", "count": 2, "distances_Å": {"W–O": 1.687}, "bond_order": 1.85, "relaxed_force_constant_N_per_m": 925, "ligand's_intrinsic_charge_e": -0.52}, {"ligand": "I", "count": 2, "distances_Å": {"W–I": 2.601}, "bond_order": 0.97, "relaxed_force_constant_N_per_m": 209, "ligand's_intrinsic_charge_e": -0.21}], "angles_degrees": {"I–W–I": [113], "I–W–O": [109], "O–W–O": [107]}, "centre's_charge_e": {"intrinsic": 1.46, "Bader": 2.39}, "dipole_moment_D": 2.52, "highest_filled_level_eV": -8.41, "orbital_gap_eV": 4.86, "zero_point_energy_kJ_per_mol": 20.7, "entropy_at_298_K_J_per_mol_K": 380, "strongest_harmonic_infrared_bands_[cm⁻¹,km/mol]": [[199, 2], [266, 47], [363, 3], [1019, 134], [1066, 113]], "atoms_Å": "W 0.000 0.000 0.000; O 1.248 -0.893 -0.699; O 0.538 1.594 0.129; I -0.477 -0.930 2.382; I -2.075 -0.071 -1.566"}}, {"species": "WO2I", "name": "iododioxotungsten", "formula": "IO2W", "spin": "doublet", "⟨S²⟩_in_ωB97M-V": 0.756, "starts_relaxed": {"by the learned potential": 16, "by DFT, until clearly higher": 5}, "in_PBE0-D3(BJ)": {"bonds_to_the_centre": [{"ligand": "O", "count": 2, "distances_Å": {"W–O": 1.692}, "bond_order": 1.89, "relaxed_force_constant_N_per_m": 896, "ligand's_intrinsic_charge_e": -0.55}, {"ligand": "I", "count": 1, "distances_Å": {"W–I": 2.611}, "bond_order": 0.95, "relaxed_force_constant_N_per_m": 197, "ligand's_intrinsic_charge_e": -0.29}], "angles_degrees": {"I–W–O": [120], "O–W–O": [111]}, "centre's_charge_e": {"intrinsic": 1.4, "Bader": 2.18}, "centre's_intrinsic_spin_population": 1.06, "dipole_moment_D": 2.78, "highest_filled_level_eV": -7.7, "orbital_gap_eV": 3.93, "zero_point_energy_kJ_per_mol": 17.0, "entropy_at_298_K_J_per_mol_K": 347, "strongest_harmonic_infrared_bands_[cm⁻¹,km/mol]": [[130, 2], [203, 12], [350, 4], [1007, 177], [1061, 114]], "atoms_Å": "W 0.000 0.000 0.000; O -0.354 1.045 -1.283; O -1.152 0.150 1.230; I 2.486 -0.517 0.606"}}, {"species": "I", "name": "iodine atom", "formula": "I", "smiles": "[I]", "spin": "doublet", "⟨S²⟩_in_ωB97M-V": 0.753}], "run_times": ["search over shapes, conformers and spins, with the learned potential OrbMol-v2, 2 runs (4 to 5 atoms): 15 to 18 s each on 4 vCPUs (AMD EPYC).", "PBE0-D3(BJ) relaxations and vibrations, in the DFT code (5 atoms): 367 s on 8 vCPUs (AMD EPYC).", "single points in four functionals, with PBE0's charges and bond orders, in the DFT code (5 atoms): 61 s on 8 vCPUs (AMD EPYC).", "PBE0-D3(BJ) relaxations and vibrations, in the DFT code, 2 runs (1 to 4 atoms): 6 to 1,293 s each on 4 vCPUs (AMD EPYC).", "single points in four functionals, with PBE0's charges and bond orders, in the DFT code, 2 runs (1 to 4 atoms): 7 to 182 s each on 4 vCPUs (AMD EPYC).", "PBE0 single points without and with spin–orbit coupling, in the DFT code, 3 runs (1 to 5 atoms): 4 to 46 s each on 4 vCPUs (AMD EPYC).", "CCSD(T) in a triple-zeta basis, and MP2 in a quadruple-zeta one, in the DFT code, 2 runs (4 to 5 atoms): 55 to 190 s each on 16 vCPUs (AMD EPYC).", "CCSD(T) in a triple-zeta basis, and MP2 in a quadruple-zeta one, in the DFT code (1 atoms): 5 s on 4 vCPUs (AMD EPYC).", "PBE0-D3(BJ) single points of the two unrelaxed fragments, in the DFT code (4 atoms): 25 s on 4 vCPUs (AMD EPYC)."]}